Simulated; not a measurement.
{"formula": "BaSr2WO6", "space_group": "P2_1/c", "property": "band gap", "method": {"name": "HSE06, without phonons or spin–orbit coupling, but for the values that name the coupling", "program": "dft"}, "notes": ["The change that spin–orbit coupling makes to the gap is from HSE06 made self-consistent with it.", "Coordinates of k are in the reciprocal axes of the conventional cell."], "structure": {"cell": {"a": 5.848, "b": 6.309, "c": 10.252, "beta": 123.88}, "sites": [["Ba", "2a", 0, 0, 0], ["Sr", "4e", 0.2207, 0.0464, 0.733], ["W", "2d", 0.5, 0, 0.5], ["O", "4e", 0.1896, 0.1566, 0.4663], ["O", "4e", 0.262, 0.7477, 0.909], ["O", "4e", 0.4103, 0.0842, 0.295]], "relaxed_in": "r²SCAN", "starting_structure": "a calculated one from the Alexandria database"}, "values": {"band_gap_eV": 4.36, "gap_type": "indirect", "valence_top_at": "zone-boundary point k = (0.5, 0, 0)", "conduction_bottom_at": "Γ", "least_direct_gap_eV": 4.68, "least_direct_gap_at": "Γ", "band_gap_with_spin_orbit_eV": 4.31, "least_direct_gap_with_spin_orbit_eV": 4.63}, "ground_state": {"method": "r²SCAN", "program": "dft", "energy_above_hull_meV_per_atom": 77, "band_gap_eV": 3.35, "band_gap_with_spin_orbit_eV": 3.3, "magnetic_order": "none"}, "notes_on_the_results": {"on_the_method": {"known_error": "In our tests on 35 oxides of early transition metals to which it gave over 4 eV, HSE06's gap was always wider than the measured one, mostly an edge of absorption, by 1.0 eV on average."}}, "run_times": {"this_property": ["HSE06 single point with band energies, 2 runs (20 atoms): 11 s (12 k-points, bands at 1 k-point) and 22 s (24 k-points, bands at 7 k-points) on 16 vCPUs (AMD EPYC).", "HSE06+SOC single point with band energies (20 atoms, 12 k-points, bands at 1 k-point): 64 s on 16 vCPUs (AMD EPYC).", "Together these used 26 vCPU-minutes."]}}